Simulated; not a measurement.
{"formula": "ZrNiRhZn", "space_group": "F-43m", "property": "Bader charges", "method": {"name": "r²SCAN, with Bader's analysis of the density", "program": "our DFT code", "known_error": "In our tests on over 100 crystals, our DFT code's and VASP's mean charges of an element differed by 0.01 e in the median, and by about 0.3 e at most, in perchlorates, where our DFT code's match a calculation with all the electrons."}, "notes": ["A Bader charge is not an oxidation state: in a salt it's usually smaller, and in an alloy it also counts how the atoms share the space.", "Our own script averages the atoms' charges, and gives any maximum of the density on a bond between two like atoms of a non-metal or metalloid to those atoms.", "Electrons between the atoms, as in an electride, count as an atom's unless the density has a maximum there."], "values": {"mean_charges_e": {"Zr": 1.63, "Ni": -0.56, "Rh": -1.18, "Zn": 0.11}, "mean_basin_volumes_Å3": {"Zr": 12.6, "Ni": 14.4, "Rh": 19.2, "Zn": 12.8}}, "structure": {"cell": {"a": 6.177}, "sites": [["Zr", "4a", 0, 0, 0], ["Ni", "4c", 0.25, 0.25, 0.25], ["Rh", "4d", 0.75, 0.75, 0.75], ["Zn", "4b", 0.5, 0.5, 0.5]], "relaxed_in": "r²SCAN", "starting_structure": "a calculated one from the Open Quantum Materials Database"}, "ground_state": {"method": "r²SCAN", "program": "our DFT code", "energy_above_hull_meV_per_atom": 79, "magnetic_order": "none"}, "run_times": {"this_property": ["Our DFT code, r²SCAN single point with Bader charges (4 atoms, 16×16×16 k-mesh): 23 s on 4 vCPUs (Intel Xeon)."]}}